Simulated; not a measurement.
{"formula": "BaMg8Ag4", "space_group": "I4/mmm", "property": "electric field gradients and quadrupole couplings", "method": {"name": "r²SCAN", "program": "dft", "known_error": "In our tests on 74 crystals, 83 quadrupole couplings of various elements lay typically 10% from the measured ones, and within 25% four times in five, though small ones can be far off."}, "notes": ["The gradients are for atoms at rest. Vzz is the tensor's principal value of largest size. A coupling is the size of eQVzz/h, for the isotope's tabulated quadrupole moment Q (Stone, IAEA, INDC(NDS)-0833, 2021). A site's number counts its element's sites in the structure's order."], "caution": "Some of these results are doubtful; see the notes after them.", "structure": {"cell": {"a": 10.062, "c": 5.678}, "sites": [["Ba", "2a", 0, 0, 0], ["Mg", "8i", 0.3497, 0, 0], ["Mg", "8j", 0.2768, 0.5, 0], ["Ag", "8f", 0.25, 0.25, 0.25]], "relaxed_in": "r²SCAN", "starting_structure": "a calculated one from the Alexandria database"}, "values": {"sites": {"Ba": {"Vzz_1e21_V_per_m2": 4.34, "asymmetry": 0.0, "isotope": "137Ba", "quadrupole_coupling_size_MHz": 24.8, "highest_NQR_line_MHz": 12.4}, "Mg1": {"Vzz_1e21_V_per_m2": -0.54, "asymmetry": 0.63, "Vzz_axis": "at right angles to c", "isotope": "25Mg", "quadrupole_coupling_size_MHz": 2.62, "highest_NQR_line_MHz": 0.736}, "Mg2": {"Vzz_1e21_V_per_m2": -1.08, "asymmetry": 0.35, "Vzz_axis": "at right angles to c", "isotope": "25Mg", "quadrupole_coupling_size_MHz": 5.18, "highest_NQR_line_MHz": 1.52}, "Ag": {"Vzz_1e21_V_per_m2": -4.13, "asymmetry": 0.26}}}, "ground_state": {"method": "r²SCAN", "program": "dft", "energy_above_hull_meV_per_atom": 37, "magnetic_order": "none"}, "notes_on_the_results": {"notes": ["At Mg1, a coarser mesh of k-points changes the gradient by 15%.", "At Ba and Ag, a coarser mesh of k-points may change the gradient by up to a quarter, or by 0.04 × 10²¹ V/m² where it is small."]}, "run_times": {"this_property": ["r²SCAN single point with electric field gradients (13 atoms, 768 k-points): 8 s on 16 vCPUs (AMD EPYC).", "r²SCAN single point with electric field gradients (13 atoms, 320 k-points): 21 s on 4 vCPUs (AMD EPYC).", "Together these used 3.5 vCPU-minutes."]}}